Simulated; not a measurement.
{"property": "hyperfine couplings of a paramagnetic defect, as ESR and ENDOR would see them", "host": "rutile SnO₂", "formula": "SnO2", "defect": "Pd on a site of Sn", "symbol": "Pd_Sn", "charge": 1, "spin_S": "1/2", "method": "Every coupling is calculated by DFT, and not measured, in the plane-wave PAW program VASP 6.6.1 (a patched build), with the tensors as in Szász, Hornos, Marsman and Gali (Phys. Rev. B 88, 075202). Each is under its method's name: the screened hybrid HSE06; DD-PBE0, an unscreened hybrid with a share of 1/ε∞ = 0.243 of exact exchange (with ε∞ from r²SCAN in our DFT code); the meta-GGA r²SCAN; or the GGA PBEsol. With less exact exchange a trapped carrier tends to spread further. The cell has 120 sites, on r²SCAN's lattice from our DFT code, with the Γ point alone, a cutoff of 400 eV and the PAW files O, Pd_sv_GW and Sn_d_GW. The starting structure and the spin came from an earlier search over sites, shapes and spins, in r²SCAN and HSE06 in our DFT code. HSE06 relaxed it at that spin, aiming at forces under 0.05 eV/Å. Each method was then made self-consistent at that one structure and spin, from HSE06's orbitals. The contact term includes VASP's perturbative term for the core's polarisation at O and Pd, which VASP finds with a GGA's potential in every method. It leaves out the frozen core's polarisation at Sn. No quadrupole coupling is given for Pd, as the field gradient there depends too much on the PAW file or on spin–orbit coupling. The calculation is scalar-relativistic, with no spin–orbit coupling, and so has no g shift and no orbital term. It has no vibrations either. Nuclear spins, moments and abundances are from EasySpin's table, after Stone (IAEA INDC(NDS)-0658 and 0650).", "lab_check": "For transition-metal guests' own nuclei, the method missed its check against 28 measured couplings: HSE06's median error in a coupling's size was 39%, with 8 within 30%. DD-PBE0's was 39%, r²SCAN's 51% and PBEsol's 48%. Even the 16 d³ and d⁵ ions of V to Fe, which have little orbital moment, were all too small in size in HSE06, by 30 to 57%. The 5 d⁷ and d⁸ ions of Co, Ni and Cu, whose orbital term is left out, were all too large, by 15 to 216%. For nuclei other than transition-metal guests' own, the method passed its check against 73 measured couplings of 45 centres: HSE06's median error in a coupling's size was 7%, with 65 within 30%. DD-PBE0's was 7%, r²SCAN's 10% and PBEsol's 19%. HSE06's median error in 16 measured quadrupole couplings' sizes was 8%, and 58 of 71 centres had the point group of their source's model. Signs weren't checked, and many of the measured values were read from abstracts or from others' tables. Another 8 measured centres have no finished calculation.", "known_error": "In tests in HSE06 on a few centres, the largest coupling of the atom with the most spin changed by up to 7% in a cell twice as large (5 centres, in SiC, AlN, Si₃N₄ and HfO₂), by up to 3% with a higher cutoff and finer grids (9 centres), and by under 1% when relaxed further (10). In the first two of those tests, weaker couplings changed by up to 11% and 6%. All of those were at the Γ point. For five more centres in smaller cells of InGaZnO₄, In₂O₃ and ZnO, three of them at a mean-value point, the higher cutoff and finer grids changed none by over 4%. In narrower gaps the spin reaches further, and the errors are larger: for Se⁺ in Si, in PBEsol, 512 sites on a mesh changed the nearest Si's coupling by about 20%, and a weaker one by over a factor of two. Each PAW file was tested on a few small radicals or free ions, against all-electron X2C in PySCF in the same functional, with the coupling's operator by our own code. Each isotope below has VASP's error in a for the worst test with s-like spin, and for the worst with pure p or d spin, whose a comes from polarisation alone, where there was such a test. Those errors are percentages of the all-electron HSE06 value, and a positive one lies on the side away from zero. With p or d spin, much of r²SCAN's and PBEsol's difference from HSE06 in a is this error in the core's treatment, so b and the atoms' spins compare the functionals more fairly. The field gradients weren't tested in that way. Quadrupole couplings of B, Zn, Ga, Ge and In may be somewhat off. Searching 47 defects again, with three times the random moves, found a state that was over 0.1 eV lower at 5 of their 154 stable charges (3%), all in oxides.", "definitions": "Couplings are for H = S·A·I, with the state's whole spin S, and include the sign of the isotope's magnetic moment. The isotropic part a is the contact term. The axial part b is half of the dipolar principal value of largest size, so an axial tensor has a + 2b along its axis and a − b across it. At g = 2, 28.0 MHz splits a line by 1 mT. Vzz is the electric field gradient's principal value of largest size, and η is |Vxx − Vyy|/|Vzz|. In the methods other than HSE06, b and Vzz are from the principal values whose axes lie nearest to HSE06's. An atom's spin is the net spin, in electrons, of all the space that is nearer to it than to any other atom, so a vacancy's is shared among its neighbours. The parts by angular momentum are those within its PAW sphere, which misses much of a diffuse orbital and can take in some of a neighbour's. Places are in Å from the defect's middle. They and the axes are in the Cartesian frame of the primitive cell below. A small v is a vacancy.", "notes": ["Spin lies in the d shell of Pd. Except in high-spin d⁵ and octahedral d³, the missing orbital term can change its couplings by up to a factor of three, or even their sign."], "structure_in_HSE06": {"in_words": "One Pd lies on a 6-fold site of Sn, with 6 O at 1.95 to 2.00 Å.", "atoms_as_element_x_y_z_spin": ["Pd 0.00 0.00 0.00 0.14", "O -1.38 -1.38 0.00 0.78", "O 1.38 1.38 0.00 0.04", "O 0.88 -0.91 1.55 0.00", "O 0.88 -0.91 -1.55 0.00", "O -0.91 0.88 1.55 0.00", "O -0.91 0.88 -1.55 0.00"]}, "spin_on_all_atoms_by_element": {"HSE06": {"O": 0.87, "Pd": 0.14, "Sn": -0.01}, "DD-PBE0": {"O": 0.87, "Pd": 0.15, "Sn": -0.01}, "r²SCAN": {"O": 0.77, "Pd": 0.25, "Sn": -0.02}, "PBEsol": {"O": 0.78, "Pd": 0.24, "Sn": -0.02}}, "isotopes": {"¹⁰⁵Pd": {"I": "5/2", "γ/2π_MHz/T": -1.959, "Q_barn": 0.66, "natural_abundance_percent": 22.33, "tests_on_radicals": {"with pure d spin": {"all_electron_a_in_HSE06_MHz": 134, "VASP's_error_percent": {"HSE06": 2, "r²SCAN": 11, "PBEsol": 0}}}}, "¹⁷O": {"I": "5/2", "γ/2π_MHz/T": -5.774, "Q_barn": -0.0256, "natural_abundance_percent": 0.038, "tests_on_radicals": {"with s-like spin": {"all_electron_a_in_HSE06_MHz": -275, "VASP's_error_percent": {"HSE06": 3, "r²SCAN": 15, "PBEsol": 6}}, "with pure p spin": {"all_electron_a_in_HSE06_MHz": -58.8, "VASP's_error_percent": {"HSE06": 5, "r²SCAN": 69, "PBEsol": 19}}, "VASP's_error_in_b_in_HSE06_percent": 2}}, "¹¹⁹Sn": {"I": "1/2", "γ/2π_MHz/T": -15.966, "natural_abundance_percent": 8.59, "tests_on_radicals": {"with s-like spin": {"all_electron_a_in_HSE06_MHz": -4108, "VASP's_error_percent": {"HSE06": -2, "r²SCAN": -3, "PBEsol": 4}}, "with pure p spin": {"all_electron_a_in_HSE06_MHz": -1134, "VASP's_error_percent": {"HSE06": -9, "r²SCAN": -22, "PBEsol": 8}}, "VASP's_error_in_b_in_HSE06_percent": 0}}}, "about_the_shells": "No symmetry was imposed on the runs. The approximate point group has those of the crystal's operations that keep the nearby atoms within 0.07 Å (0.2 Å in a flexible network, if its bonds match), and the main spins and their couplings within 15%, in HSE06 or on a mesh if one was run. Spins and tensors are averaged over it, since the supercell and its k-point often have less symmetry than the defect. Where they split like nuclei by more than that, the group found is too low. A shell is the nuclei of one element that lie about as far from the defect's middle and whose principal values match within about 5% of the largest, by symmetry or by chance. Its values are their mean, and its place, neighbours and axis are those of one of them. Only the defect's own atoms, those with the most spin and the most strongly coupled are given, and none that lies nearly as close to the defect's image in the next cell. The values are for one frozen structure, whose spin can be gathered on fewer atoms than ESR finds. A real centre that hops or tunnels between like distortions shows their average, and one on another of the host's sites may differ.", "approximate_point_group": "C2v", "shells": [{"nucleus": "¹⁰⁵Pd", "count": 1, "role": "the defect's own", "place_Å": "0.00 0.00 0.00", "from_the_nearest_atom_with_the_most_spin_Å": 1.95, "neighbours": "6 O at 1.95 to 2.00 Å", "spin_on_each_atom": {"HSE06": 0.143, "DD-PBE0": 0.147, "r²SCAN": 0.249, "PBEsol": 0.236}, "spin_in_its_sphere_in_HSE06": {"s": -0.001, "p": -0.003, "d": 0.146}, "isotropic_a_MHz": {"HSE06": 24.8, "DD-PBE0": 24.8, "r²SCAN": 24.5, "PBEsol": 19.2}, "core's_part_of_a_in_HSE06_MHz": 5.99, "axial_b_MHz": {"HSE06": 9.47, "DD-PBE0": 9.64, "r²SCAN": 14.9, "PBEsol": 15.2}, "principal_values_in_HSE06_MHz": [43.8, 16.1, 14.7], "axis_of_b_in_HSE06": "0.00 0.00 1.00"}, {"nucleus": "¹⁷O", "count": 1, "role": "the one with the most spin in HSE06", "place_Å": "-1.38 -1.38 0.00", "neighbours": "1 Pd at 1.95 Å and 2 Sn at 2.27 Å", "spin_on_each_atom": {"HSE06": 0.778, "DD-PBE0": 0.773, "r²SCAN": 0.459, "PBEsol": 0.34}, "spin_in_its_sphere_in_HSE06": {"s": 0.013, "p": 0.635}, "isotropic_a_MHz": {"HSE06": -57.9, "DD-PBE0": -56.2, "r²SCAN": -55.2, "PBEsol": -13.1}, "core's_part_of_a_in_HSE06_MHz": 103, "axial_b_MHz": {"HSE06": -116, "DD-PBE0": -115, "r²SCAN": -68.9, "PBEsol": -49.6}, "principal_values_in_HSE06_MHz": [-289, 60.2, 54.9], "axis_of_b_in_HSE06": "0.71 -0.71 0.00", "quadrupole_coupling_eQVzz/h_MHz": {"HSE06": -9.26, "DD-PBE0": -9.19, "r²SCAN": -1.39, "PBEsol": 1.73}, "η_in_HSE06": 0.8}, {"nucleus": "¹¹⁹Sn", "count": 2, "place_Å": "-2.46 -2.46 -1.67", "from_the_nearest_atom_with_the_most_spin_Å": 2.27, "neighbours": "6 O at 2.02 to 2.27 Å", "spin_on_each_atom": {"HSE06": -0.005, "DD-PBE0": -0.005, "r²SCAN": -0.004, "PBEsol": -0.003}, "spin_in_its_sphere_in_HSE06": {"s": -0.002, "p": -0.004, "d": -0.002}, "isotropic_a_MHz": {"HSE06": 67.0, "DD-PBE0": 67.1, "r²SCAN": 70.0, "PBEsol": 67.7}, "axial_b_MHz": {"HSE06": 4.18, "DD-PBE0": 4.09, "r²SCAN": 3.35, "PBEsol": 2.19}, "principal_values_in_HSE06_MHz": [75.4, 65.1, 60.5], "axis_of_b_in_HSE06": "0.56 0.56 0.62"}, {"nucleus": "¹⁷O", "count": 1, "place_Å": "1.38 1.38 0.00", "from_the_nearest_atom_with_the_most_spin_Å": 3.9, "neighbours": "1 Pd at 1.95 Å and 2 Sn at 2.10 Å", "spin_on_each_atom": {"HSE06": 0.036, "DD-PBE0": 0.037, "r²SCAN": 0.133, "PBEsol": 0.131}, "spin_in_its_sphere_in_HSE06": {"p": 0.03}, "isotropic_a_MHz": {"HSE06": -0.41, "DD-PBE0": -0.77, "r²SCAN": -14.2, "PBEsol": -3.48}, "core's_part_of_a_in_HSE06_MHz": 5.2, "axial_b_MHz": {"HSE06": -9.21, "DD-PBE0": -9.33, "r²SCAN": -22.5, "PBEsol": -20.7}, "principal_values_in_HSE06_MHz": [-18.8, 11.8, 5.76], "axis_of_b_in_HSE06": "0.71 -0.71 0.00", "quadrupole_coupling_eQVzz/h_MHz": {"HSE06": 8.14, "DD-PBE0": 8.1, "r²SCAN": 5.48, "PBEsol": 5.63}, "η_in_HSE06": 0.96}, {"nucleus": "¹¹⁹Sn", "count": 4, "place_Å": "-0.04 -4.79 3.20", "from_the_nearest_atom_with_the_most_spin_Å": 4.87, "neighbours": "6 O at 2.06 to 2.09 Å", "spin_on_each_atom": {"HSE06": 0.0, "DD-PBE0": 0.0, "r²SCAN": 0.0, "PBEsol": 0.0}, "isotropic_a_MHz": {"HSE06": 11.5, "DD-PBE0": 11.5, "r²SCAN": 13.9, "PBEsol": 11.0}, "axial_b_MHz": {"HSE06": -0.44, "DD-PBE0": -0.45, "r²SCAN": -0.15, "PBEsol": -0.11}, "principal_values_in_HSE06_MHz": [12.0, 12.0, 10.6], "axis_of_b_in_HSE06": "0.36 -0.61 0.71"}, {"nucleus": "¹¹⁹Sn", "count": 2, "place_Å": "2.33 2.33 -1.61", "from_the_nearest_atom_with_the_most_spin_Å": 5.49, "neighbours": "6 O at 2.05 to 2.10 Å", "spin_on_each_atom": {"HSE06": -0.001, "DD-PBE0": -0.001, "r²SCAN": -0.002, "PBEsol": -0.001}, "spin_in_its_sphere_in_HSE06": {"p": -0.001}, "isotropic_a_MHz": {"HSE06": 8.29, "DD-PBE0": 8.8, "r²SCAN": 40.6, "PBEsol": 40.4}, "axial_b_MHz": {"HSE06": 0.56, "DD-PBE0": 0.58, "r²SCAN": 1.28, "PBEsol": 0.89}, "principal_values_in_HSE06_MHz": [9.42, 8.05, 7.42], "axis_of_b_in_HSE06": "-0.42 -0.42 0.81"}, {"nucleus": "¹¹⁹Sn", "count": 1, "place_Å": "-4.80 -4.80 0.00", "from_the_nearest_atom_with_the_most_spin_Å": 4.84, "neighbours": "6 O at 2.06 to 2.13 Å", "spin_on_each_atom": {"HSE06": 0.0, "DD-PBE0": 0.0, "r²SCAN": 0.0, "PBEsol": 0.0}, "isotropic_a_MHz": {"HSE06": 5.37, "DD-PBE0": 5.33, "r²SCAN": 5.54, "PBEsol": 7.73}, "axial_b_MHz": {"HSE06": 0.15, "DD-PBE0": 0.15, "r²SCAN": 0.14, "PBEsol": 0.14}, "principal_values_in_HSE06_MHz": [5.66, 5.24, 5.19], "axis_of_b_in_HSE06": "0.71 0.71 0.00"}, {"nucleus": "¹¹⁹Sn", "count": 2, "place_Å": "-0.03 -0.03 3.19", "from_the_nearest_atom_with_the_most_spin_Å": 3.71, "neighbours": "6 O at 2.06 to 2.07 Å", "spin_on_each_atom": {"HSE06": 0.0, "DD-PBE0": 0.0, "r²SCAN": 0.0, "PBEsol": 0.0}, "isotropic_a_MHz": {"HSE06": 3.86, "DD-PBE0": 3.59, "r²SCAN": 12.0, "PBEsol": 16.4}, "axial_b_MHz": {"HSE06": -0.49, "DD-PBE0": -0.49, "r²SCAN": -0.37, "PBEsol": -0.32}, "principal_values_in_HSE06_MHz": [4.35, 4.35, 2.88], "axis_of_b_in_HSE06": "0.31 0.31 0.90"}], "agreement_between_methods": {"about": "Each is against HSE06. The overlap is 1 − Σ|s − s′|/Σ(|s| + |s′|) over all atoms, and is 1 where their spins are the same. The counts and the mean are over the shells above that have a principal value of 5 MHz or more in HSE06, and the mean is of the changes' sizes, in the principal value whose axis lies nearest to that of HSE06's largest. DD-PBE0 has nearly HSE06's share of exact exchange in this host, so their agreement is little test.", "DD-PBE0": {"overlap_of_the_atoms'_spins": 0.99, "shells_with_the_same_sign_of_a": "7 of 7", "same_strongest_shell": true, "mean_change_in_the_largest_principal_value_percent": 2}, "r²SCAN": {"overlap_of_the_atoms'_spins": 0.69, "shells_with_the_same_sign_of_a": "7 of 7", "same_strongest_shell": true, "mean_change_in_the_largest_principal_value_percent": 93}, "PBEsol": {"overlap_of_the_atoms'_spins": 0.57, "shells_with_the_same_sign_of_a": "7 of 7", "same_strongest_shell": true, "mean_change_in_the_largest_principal_value_percent": 88}}, "host_crystal": {"space_group": "P4_2/mnm", "primitive_cell_Å": ["0.0000 0.0000 3.2007", "4.7596 0.0000 0.0000", "0.0000 4.7596 0.0000"], "supercell_matrix": [[-2, 2, -1], [2, -1, -2], [-2, -2, 1]], "nearest_image_Å": 12.4}, "run_times": ["a rough start in PBEsol or PBEsol+U, an HSE06 relaxation, and the couplings in HSE06 and then in the three other methods, in VASP (120 atoms): 4,918 s on 16 vCPUs (AMD EPYC)."]}